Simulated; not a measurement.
{"series": "Core levels after adsorption of WOCl4 on α-Al₂O₃(0001)", "what_changes": "how the surface is ended", "about": "These values are gathered from the members' own records, and the series may have further members that aren't given here. A pair of members is compared in the methods that have both. The methods disagree on it if two put it in opposite orders, each by more than any stated margin, and it's otherwise too close to tell if one is within that margin. Signs are counted likewise. A percentage is null where the mean size is within the margin. Agreement between methods doesn't show that they're right.", "quantities": [{"quantity": "Cl 2p3/2 binding energy from the clean face's vacuum level, in eV", "methods_and_checks": ["Plane-wave PAW DFT in VASP 6.6.1, as the difference of total energies with and without a core hole, corrected on a surface for the hole's periodic images. Each functional takes the same structure, which r²SCAN+rVV10 in our DFT code relaxed, mostly from a learned potential's proposal. Each element's binding energies are tied to one measured line, so the functionals' agreement on their size shows little, and it's their changes between members that test them. The runs have a frozen core, and on our test molecules r²SCAN's 2p shifts of Al, Si, P and S were on average 6 to 7% larger than all-electron PySCF's, by up to 0.6 eV, and some metals' were off by as large a share or more. A small shift whose initial- and final-state parts nearly cancel can be off by a larger one. A member with unlike atoms of an element gives the sort that its note names. Unless the quantity names an element, that atom can be of another element from one member to the next, as the one that binds comes first. Outside metals each face has its own zero, its vacuum level, so a change of binding energy between faces includes that of their potentials, and spectra wouldn't show it as it stands. Members can differ in their site and coverage, and their own records have the known errors."], "members": [{"member": "bare α-Al₂O₃(0001)", "note": "2p3/2 of Cl in WOCl4, bonded to W, and to Al of the surface; its own record has a doubt; its sort is unchecked against measurements", "r²SCAN": 204.7, "HSE06": 204.75, "PBEsol": 204.69}, {"member": "hydroxylated α-Al₂O₃(0001), with 15.3 bridging OH per nm²", "note": "2p3/2 of Cl in WOCl4, bonded to W; the mean of 1 at 202.48 and 3 at 203.40 in r²SCAN; its own record has a doubt; its sort is unchecked against measurements. At least one line's energy was slow to settle, probably as electrons drifted into a level that the hole pulls down, so every functional's value may include some or all of that transfer.", "r²SCAN": 203.17, "HSE06": 203.22, "PBEsol": 203.18}], "agreement": {"margin": 0.1, "all methods": {"on_each_member's_sign": {"agree": 2, "disagree": 0}, "on_each_pair's_order": {"agree": 1, "disagree": 0}}, "HSE06 against r²SCAN": {"on_each_member's_sign": {"agree": 2, "disagree": 0}, "on_each_pair's_order": {"agree": 1, "disagree": 0}, "mean_difference": 0.05, "mean_absolute_difference_as_percent_of_the_mean_size": 0.0, "mean_absolute_difference_in_changes_between_members_as_percent_of_their_mean_size": 0.0}, "PBEsol against r²SCAN": {"on_each_member's_sign": {"agree": 2, "disagree": 0}, "on_each_pair's_order": {"agree": 1, "disagree": 0}, "mean_difference": 0.0, "mean_absolute_difference_as_percent_of_the_mean_size": 0.0, "mean_absolute_difference_in_changes_between_members_as_percent_of_their_mean_size": 1.3}}}, {"quantity": "shift from free WOCl4's Cl bonded to W, in eV", "methods_and_checks": ["Plane-wave PAW DFT in VASP 6.6.1, as the difference of total energies with and without a core hole, corrected on a surface for the hole's periodic images. Each functional takes the same structure, which r²SCAN+rVV10 in our DFT code relaxed, mostly from a learned potential's proposal. Each element's binding energies are tied to one measured line, so the functionals' agreement on their size shows little, and it's their changes between members that test them. The runs have a frozen core, and on our test molecules r²SCAN's 2p shifts of Al, Si, P and S were on average 6 to 7% larger than all-electron PySCF's, by up to 0.6 eV, and some metals' were off by as large a share or more. A small shift whose initial- and final-state parts nearly cancel can be off by a larger one. A member with unlike atoms of an element gives the sort that its note names. Unless the quantity names an element, that atom can be of another element from one member to the next, as the one that binds comes first. Outside metals each face has its own zero, its vacuum level, so a change of binding energy between faces includes that of their potentials, and spectra wouldn't show it as it stands. Members can differ in their site and coverage, and their own records have the known errors."], "members": [{"member": "bare α-Al₂O₃(0001)", "note": "2p3/2 of Cl in WOCl4, bonded to W, and to Al of the surface; counted from free WOCl4's Cl bonded to W; its own record has a doubt; its sort is unchecked against measurements", "r²SCAN": -1.31, "HSE06": -1.3, "PBEsol": -1.33}, {"member": "hydroxylated α-Al₂O₃(0001), with 15.3 bridging OH per nm²", "note": "2p3/2 of Cl in WOCl4, bonded to W; the mean of 1 at -3.53 and 3 at -2.61 in r²SCAN; counted from free WOCl4's Cl bonded to W; its own record has a doubt; its sort is unchecked against measurements. At least one line's energy was slow to settle, probably as electrons drifted into a level that the hole pulls down, so every functional's value may include some or all of that transfer.", "r²SCAN": -2.84, "HSE06": -2.83, "PBEsol": -2.84}], "agreement": {"margin": 0.1, "all methods": {"on_each_member's_sign": {"agree": 2, "disagree": 0}, "on_each_pair's_order": {"agree": 1, "disagree": 0}}, "HSE06 against r²SCAN": {"on_each_member's_sign": {"agree": 2, "disagree": 0}, "on_each_pair's_order": {"agree": 1, "disagree": 0}, "mean_difference": 0.01, "mean_absolute_difference_as_percent_of_the_mean_size": 0.5, "mean_absolute_difference_in_changes_between_members_as_percent_of_their_mean_size": 0.0}, "PBEsol against r²SCAN": {"on_each_member's_sign": {"agree": 2, "disagree": 0}, "on_each_pair's_order": {"agree": 1, "disagree": 0}, "mean_difference": -0.01, "mean_absolute_difference_as_percent_of_the_mean_size": 0.5, "mean_absolute_difference_in_changes_between_members_as_percent_of_their_mean_size": 1.3}}}, {"quantity": "O 1s binding energy from the clean face's vacuum level, in eV", "methods_and_checks": ["Plane-wave PAW DFT in VASP 6.6.1, as the difference of total energies with and without a core hole, corrected on a surface for the hole's periodic images. Each functional takes the same structure, which r²SCAN+rVV10 in our DFT code relaxed, mostly from a learned potential's proposal. Each element's binding energies are tied to one measured line, so the functionals' agreement on their size shows little, and it's their changes between members that test them. The runs have a frozen core, and on our test molecules r²SCAN's 2p shifts of Al, Si, P and S were on average 6 to 7% larger than all-electron PySCF's, by up to 0.6 eV, and some metals' were off by as large a share or more. A small shift whose initial- and final-state parts nearly cancel can be off by a larger one. A member with unlike atoms of an element gives the sort that its note names. Unless the quantity names an element, that atom can be of another element from one member to the next, as the one that binds comes first. Outside metals each face has its own zero, its vacuum level, so a change of binding energy between faces includes that of their potentials, and spectra wouldn't show it as it stands. Members can differ in their site and coverage, and their own records have the known errors."], "members": [{"member": "bare α-Al₂O₃(0001)", "note": "1s of O in WOCl4, bonded to W, and to Al of the surface; its own record has a doubt; its sort is unchecked against measurements. Its energy was slow to settle, probably as electrons drifted into a level that the hole pulls down, so every functional's value may include some or all of that transfer. Its values, but for PBEsol's, are from a second start, which stops sooner, with less transfer of electrons, and where a transfer is real the first may be the better.", "r²SCAN": 537.51, "HSE06": 537.6, "PBEsol": 537.48}, {"member": "hydroxylated α-Al₂O₃(0001), with 15.3 bridging OH per nm²", "note": "1s of O in WOCl4, bonded to W; its own record has a doubt; its sort is unchecked against measurements. Its energy was slow to settle, probably as electrons drifted into a level that the hole pulls down, so every functional's value may include some or all of that transfer.", "r²SCAN": 535.63, "HSE06": 535.78, "PBEsol": 535.65}], "agreement": {"margin": 0.1, "all methods": {"on_each_member's_sign": {"agree": 2, "disagree": 0}, "on_each_pair's_order": {"agree": 1, "disagree": 0}}, "HSE06 against r²SCAN": {"on_each_member's_sign": {"agree": 2, "disagree": 0}, "on_each_pair's_order": {"agree": 1, "disagree": 0}, "mean_difference": 0.12, "mean_absolute_difference_as_percent_of_the_mean_size": 0.0, "mean_absolute_difference_in_changes_between_members_as_percent_of_their_mean_size": 3.2}, "PBEsol against r²SCAN": {"on_each_member's_sign": {"agree": 2, "disagree": 0}, "on_each_pair's_order": {"agree": 1, "disagree": 0}, "mean_difference": -0.005, "mean_absolute_difference_as_percent_of_the_mean_size": 0.0, "mean_absolute_difference_in_changes_between_members_as_percent_of_their_mean_size": 2.7}}}, {"quantity": "shift from free WOCl4's O bonded to W, in eV", "methods_and_checks": ["Plane-wave PAW DFT in VASP 6.6.1, as the difference of total energies with and without a core hole, corrected on a surface for the hole's periodic images. Each functional takes the same structure, which r²SCAN+rVV10 in our DFT code relaxed, mostly from a learned potential's proposal. Each element's binding energies are tied to one measured line, so the functionals' agreement on their size shows little, and it's their changes between members that test them. The runs have a frozen core, and on our test molecules r²SCAN's 2p shifts of Al, Si, P and S were on average 6 to 7% larger than all-electron PySCF's, by up to 0.6 eV, and some metals' were off by as large a share or more. A small shift whose initial- and final-state parts nearly cancel can be off by a larger one. A member with unlike atoms of an element gives the sort that its note names. Unless the quantity names an element, that atom can be of another element from one member to the next, as the one that binds comes first. Outside metals each face has its own zero, its vacuum level, so a change of binding energy between faces includes that of their potentials, and spectra wouldn't show it as it stands. Members can differ in their site and coverage, and their own records have the known errors."], "members": [{"member": "bare α-Al₂O₃(0001)", "note": "1s of O in WOCl4, bonded to W, and to Al of the surface; counted from free WOCl4's O bonded to W; its own record has a doubt; its sort is unchecked against measurements. Its energy was slow to settle, probably as electrons drifted into a level that the hole pulls down, so every functional's value may include some or all of that transfer. Its values, but for PBEsol's, are from a second start, which stops sooner, with less transfer of electrons, and where a transfer is real the first may be the better.", "r²SCAN": -1.34, "HSE06": -1.33, "PBEsol": -1.39}, {"member": "hydroxylated α-Al₂O₃(0001), with 15.3 bridging OH per nm²", "note": "1s of O in WOCl4, bonded to W; counted from free WOCl4's O bonded to W; its own record has a doubt; its sort is unchecked against measurements. Its energy was slow to settle, probably as electrons drifted into a level that the hole pulls down, so every functional's value may include some or all of that transfer.", "r²SCAN": -3.22, "HSE06": -3.15, "PBEsol": -3.22}], "agreement": {"margin": 0.1, "all methods": {"on_each_member's_sign": {"agree": 2, "disagree": 0}, "on_each_pair's_order": {"agree": 1, "disagree": 0}}, "HSE06 against r²SCAN": {"on_each_member's_sign": {"agree": 2, "disagree": 0}, "on_each_pair's_order": {"agree": 1, "disagree": 0}, "mean_difference": 0.04, "mean_absolute_difference_as_percent_of_the_mean_size": 1.8, "mean_absolute_difference_in_changes_between_members_as_percent_of_their_mean_size": 3.2}, "PBEsol against r²SCAN": {"on_each_member's_sign": {"agree": 2, "disagree": 0}, "on_each_pair's_order": {"agree": 1, "disagree": 0}, "mean_difference": -0.025, "mean_absolute_difference_as_percent_of_the_mean_size": 1.1, "mean_absolute_difference_in_changes_between_members_as_percent_of_their_mean_size": 2.7}}}, {"quantity": "shift from the substrate's own line, of a surface atom that the species has changed, in eV", "methods_and_checks": ["Plane-wave PAW DFT in VASP 6.6.1, as the difference of total energies with and without a core hole, corrected on a surface for the hole's periodic images. Each functional takes the same structure, which r²SCAN+rVV10 in our DFT code relaxed, mostly from a learned potential's proposal. Each element's binding energies are tied to one measured line, so the functionals' agreement on their size shows little, and it's their changes between members that test them. The runs have a frozen core, and on our test molecules r²SCAN's 2p shifts of Al, Si, P and S were on average 6 to 7% larger than all-electron PySCF's, by up to 0.6 eV, and some metals' were off by as large a share or more. A small shift whose initial- and final-state parts nearly cancel can be off by a larger one. A member with unlike atoms of an element gives the sort that its note names. Unless the quantity names an element, that atom can be of another element from one member to the next, as the one that binds comes first. Outside metals each face has its own zero, its vacuum level, so a change of binding energy between faces includes that of their potentials, and spectra wouldn't show it as it stands. Members can differ in their site and coverage, and their own records have the known errors."], "members": [{"member": "bare α-Al₂O₃(0001)", "note": "1s of surface O bonded to Al, and to W of the species; its own record has a doubt; its sort is unchecked against measurements. Its energy was slow to settle, probably as electrons drifted into a level that the hole pulls down, so every functional's value may include some or all of that transfer.", "r²SCAN": 1.66, "HSE06": 1.83, "PBEsol": 1.57}, {"member": "hydroxylated α-Al₂O₃(0001), with 15.3 bridging OH per nm²", "note": "1s of surface O bonded to H and Al, and to W of the species; its sort is unchecked against measurements", "r²SCAN": 1.99, "HSE06": 2.05, "PBEsol": 1.86}], "agreement": {"margin": 0.1, "all methods": {"on_each_member's_sign": {"agree": 2, "disagree": 0}, "on_each_pair's_order": {"agree": 1, "disagree": 0}}, "HSE06 against r²SCAN": {"on_each_member's_sign": {"agree": 2, "disagree": 0}, "on_each_pair's_order": {"agree": 1, "disagree": 0}, "mean_difference": 0.115, "mean_absolute_difference_as_percent_of_the_mean_size": 6.3, "mean_absolute_difference_in_changes_between_members_as_percent_of_their_mean_size": 33.3}, "PBEsol against r²SCAN": {"on_each_member's_sign": {"agree": 2, "disagree": 0}, "on_each_pair's_order": {"agree": 1, "disagree": 0}, "mean_difference": -0.11, "mean_absolute_difference_as_percent_of_the_mean_size": 6.0, "mean_absolute_difference_in_changes_between_members_as_percent_of_their_mean_size": 12.1}}}]}